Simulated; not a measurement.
{"step": "Ti(NH2)Br* + H* → Ti(NH2)* + HBr*", "face": "TiN(100)", "about": "Part of a network of reactions for the thermal atomic layer deposition of TiN on itself. The slab was cut from the crystal at rev-vdW-DF2's lattice (a = 4.230 Å), and is 6.4 Å thick, with its lowest 50% of atoms held and N and Ti outermost. In rev-vdW-DF2 it had the lowest surface energy of 6 endings with the film's own formula, of 6 low-index faces that aren't polar, each in its smallest cell. In rev-vdW-DF2's tests of this slab with Cl, CO and an adatom, a finer k-mesh than the energies' moved an energy of adsorption by up to 0.03 eV (1.4%), a wider cell (where the site was the same) by 0.010 eV (0.5%), and more held layers by 0.12 eV (6.2%), where the percentages are of those energies' mean size. Its low work function can bring the program's warning of density in the vacuum, but 7.5 Å more vacuum moved the energies of NH₃, NH₂ and Br by under 0.001 eV (0.1% of their binding). Vibrations are taken on a rigid slab, so by the reduced mass the stretch of a bond to one of its N, other than H's, can be a quarter or more too low.", "method": "Plane-wave PAW DFT in our DFT code. rev-vdW-DF2 made the structures and vibrations, from starts that learned potentials proposed, and r²SCAN+rVV10, optB88-vdW and RPBE are single points on those structures. optB88-vdW is close kin to rev-vdW-DF2, so their agreement shows little, and RPBE has no dispersion, so it binds large fragments too weakly. A star marks what is adsorbed. Each fragment is alone in its cell on a clean face, where a film that grows is crowded and rough. Energies are electronic, with no zero-point energy unless they say so. The slab is Ti48N48, with its lowest 48 atoms held, in a cell of 1.07 nm² by 25 Å, with a dipole correction. Its k-mesh is 2×2 shifted for structures and 3×3 for energies, which are extrapolated from a Gaussian smearing of 0.2 eV. Each energy had a search for lower electronic states. rev-vdW-DF2's also tested for a magnet, and the other methods have spin only where it found one. Wavenumbers are with the slab held still, so by the reduced mass the stretch of a bond to one of its atoms is too low, by up to about half where that atom is much the lighter. Reactants and products are each at their lowest found, and apart, from runs that aren't among those timed here. Atoms count as bonded within 1.22 times the sum of their covalent radii plus 0.1 Å, and hollows of different stacking aren't told apart.", "search": "The learned potential PET-MAD began 36 scans and 80 guesses with the bonds half made, and refined the lowest. Another learned potential climbed from 32 copies of the lowest tops. DFT tried 1 of the lowest paths, and a lower one may exist. Moves between sites and conformers are taken to be faster than the step. One calculator jumped between all these structures, which is the likely cause of any warning on its trajectory's energy.", "known_errors": ["Against 15 barriers of small molecules on Ru, Rh, Ir and NiAl, derived from measurements (three are those of functionals that match molecular beams, one of them RPBE), the mean absolute error was 0.41 eV (46% of the mean size) in rev-vdW-DF2, 0.50 (55%) in r²SCAN+rVV10, 0.35 (39%) in optB88-vdW and 0.16 (18%) in RPBE. On average rev-vdW-DF2 put the 7 from the gas 0.56 eV (77%) too low, the 5 splittings on the surface 0.29 eV (31%) too low and the 3 recombinations 0.28 eV (22%) too high. In rev-vdW-DF2, 29 differences between them of over 0.2 eV (0.87 on average) were 58% off, and 86% had the right sign. So rev-vdW-DF2 missed our pass mark (0.2 eV and 25%, with differences under 50% off and 85% right in sign). RPBE met it. Trends between faces are barely tested. No measured case had a halogen, a precursor or a large ligand, or was on Mo or a silicide.", "In all 26 whole reactions that were checked against tabulated enthalpies (of metal halides, carbonyls and RuO₄), all four methods put the way from the gaseous precursor to the film too far uphill, by a mean 1.6 to 1.9 eV a molecule (47% to 57% of the mean size). Their spread doesn't show this error, and how it's shared among the steps is unknown.", "A random 162 steps were searched again on PET-MAD alone, about three times as hard and from another seed. In rev-vdW-DF2 its top was over 0.1 eV lower (about 14% of a typical barrier) in 24, and that much higher in 11. Only 10 of the lower ones were converged saddles that lead to the products, and those were at most 0.5 eV lower.", "As a test of the program alone, VASP made r²SCAN+rVV10 single points on the same structures for 1099 steps of smaller fragments without spin. Its barriers differed from our DFT code's by a mean 0.004 eV (0.6% of their mean size), and by at most 0.03."], "outcome": "The top is a saddle that was converged on DFT's forces, with a negative curvature along its mode. DFT relaxations from its two sides gave the structures before and after it. Those could stop at 0.05 eV/Å, so either may be a shelf and no true minimum.", "top_above_the_reactants_eV": {"rev-vdW-DF2": 2.78, "r²SCAN+rVV10": 3.08, "optB88-vdW": 2.88, "RPBE": 2.65, "range": "0.43 eV, 15% of their mean size (0.30 eV without RPBE)"}, "rates": {"about": "By transition-state theory, at kT/h over the highest in free energy of the top and the two sides, with no tunnelling, diffusion or count of equivalent paths. Where two fragments meet, a constant is per site, and is to be multiplied by both coverages. The adsorbate's atoms vibrate harmonically on a rigid slab, with imaginary modes and those under 50 cm⁻¹ raised to that, which understates the entropy of what is loosely bound.", "°C": [200, 300, 400], "forward": {"rev-vdW-DF2_zero_point_change_to_the_top_eV": -0.02, "rev-vdW-DF2_prefactor_over_the_top_at_300_°C_per_s": "2.2e+13", "log10_rate_constant_per_s": {"rev-vdW-DF2": [-16.1, -10.9, -7.3], "r²SCAN+rVV10": [-19.3, -13.6, -9.5], "optB88-vdW": [-17.1, -11.8, -8.0], "RPBE": [-14.7, -9.8, -6.3], "range": [4.6, 3.8, 3.2], "range_without_RPBE": [3.2, 2.7, 2.2]}}}, "in_rev-vdW-DF2": {"apart": {"Ti(NH2)Br*": "Ti to 1 N and 4 Ti; Br to 1 Ti; N to 1 Ti", "H*": "H to 1 Ti", "Ti(NH2)*": "Ti to 1 N and 4 Ti; N to 1 Ti"}, "along_the_path": {"before": {"eV_against_the_top_on_the_structures_mesh": -3.68, "parting_Ti1–Br2_Å": 2.47, "forming_Br2–H6_Å": 3.23, "bonded": "Ti to 1 N and 4 Ti; Br to 1 Ti; N to 1 Ti; H to 1 Ti"}, "top": {"eV_against_the_top_on_the_structures_mesh": 0.0, "parting_Ti1–Br2_Å": 3.65, "forming_Br2–H6_Å": 1.48, "bonded": "Ti to 1 N and 4 Ti; N to 1 Ti"}, "after": {"eV_against_the_top_on_the_structures_mesh": -0.06, "parting_Ti1–Br2_Å": 4.48, "forming_Br2–H6_Å": 1.46, "bonded": "Ti to 1 N and 4 Ti; Br to 1 Ti; N to 1 Ti"}}, "at_the_top": {"bonds_to_the_slab_Å": {"Ti1–N(s)": [1.87], "Ti1–Ti(s)": [2.77, 2.92, 2.94, 3.12], "N3–Ti(s)": [2.25]}, "own_bonds_Å": {"Ti1–N3": 2.02, "N3–H4": 1.03, "N3–H5": 1.02, "Br2–H6": 1.48}, "bader_charge_e": 0.15, "bader_charges_e": {"Ti1": 0.94, "Br2": -0.24, "N3": -1.29, "H4": 0.33, "H5": 0.34, "H6": 0.07}, "work_function_eV": {"clean": 3.17, "with_it": 3.01}, "d_band_centre_of_the_bonded_atoms_when_clean_eV": 0.79, "moment_of_the_cell_μB": 1.02, "largest_move_of_a_slab_atom_Å": 0.15, "wavenumbers_cm-1": "38i 26 49 86 120 142 207 227 278 328 433 515 577 580 1448 2017 3321 3421", "structure_Å": "Ti1 0.00 0.00 1.85; Br2 -2.92 -1.83 3.05; N3 1.87 0.66 2.22; H4 2.52 -0.03 2.62; H5 2.09 1.58 2.61; H6 -3.40 -2.72 4.13; Ti(s) -0.46 2.40 -0.10; Ti(s) 2.13 0.69 -0.02; Ti(s) -2.19 -0.15 -0.11; Ti(s) 0.42 -1.93 -0.09; N(s) -0.03 0.23 -0.01"}}, "notes": ["HBr* has no energy, as it relaxed to Br* + H*."], "doubts": ["Some of these results are doubtful; see the notes after them."], "notes_on_the_results": {"doubts": ["No minimum was found for HBr on this face, so the barrier leaves out the products. With HBr as a gas they lie 3.09 eV above the reactants in rev-vdW-DF2, and 0.31 eV above this top, so freeing it takes at least that much more.", "The minimum just before the top, with the reactants side by side, lies 0.93 eV below them apart, so the barrier from there is that much higher."]}, "run_times": ["a search for a fragment's poses with the learned potential PET-MAD (101 atoms): 303 s on 16 vCPUs (AMD EPYC).", "a search for a step's saddles with the learned potential PET-MAD (102 atoms): 1,294 s on 16 vCPUs (Intel Xeon).", "rev-vdW-DF2 search for a saddle and its ends in our DFT code, with the learned potential PET-MAD choosing the steps, 2 runs (102 atoms): 325 to 15,584 s each on 16 vCPUs (Intel Xeon).", "rev-vdW-DF2 relaxation of a slab in our DFT code (96 atoms): 72 s on 16 vCPUs (Intel Xeon).", "rev-vdW-DF2 single point on a slab in our DFT code, with a search for lower electronic states, 2 runs (96 atoms): 53 to 339 s each on 16 vCPUs (AMD EPYC, Intel Xeon).", "r²SCAN+rVV10 single point on a slab in our DFT code, with a search for lower electronic states (96 atoms): 141 s on 16 vCPUs (AMD EPYC).", "optB88-vdW single point on a slab in our DFT code, with a search for lower electronic states (96 atoms): 53 s on 16 vCPUs (AMD EPYC).", "RPBE single point on a slab in our DFT code, with a search for lower electronic states (96 atoms): 125 s on 16 vCPUs (Intel Xeon).", "searches for saddles and their ends with a learned potential, and not DFT (102 atoms): 60 s on one shared H100.", "rev-vdW-DF2 single point on a slab in our DFT code, with a search for lower electronic states (102 atoms): 552 s on 32 vCPUs (Intel Xeon).", "r²SCAN+rVV10 single point on a slab in our DFT code, with a search for lower electronic states (102 atoms): 461 s on 32 vCPUs (Intel Xeon).", "optB88-vdW single point on a slab in our DFT code, with a search for lower electronic states (102 atoms): 320 s on 32 vCPUs (AMD EPYC).", "RPBE single point on a slab in our DFT code, with a search for lower electronic states (102 atoms): 161 s on 32 vCPUs (AMD EPYC).", "rev-vdW-DF2 force constants of an adsorbate by finite differences in our DFT code (102 atoms): 978 s on 16 vCPUs (AMD EPYC)."]}